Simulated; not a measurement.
{"formula": "ZnMo2O4", "space_group": "Fd-3m", "property": "infrared spectrum", "method": {"name": "r²SCAN+U (U = 2.7 eV on Mo), from the harmonic vibrations at Γ and the Born charges, with those charges from Berry phases, and with the electronic permittivity in HSE06", "program": "dft", "known_error": "In our tests of r²SCAN on 200 measured infrared and Raman lines of 41 crystals, half of the frequencies were within 1.6% and nine in ten within 7%, soft ones worst, but no intensity was compared with a measurement; none of those tests was on a magnet."}, "notes": ["By symmetry, the optical modes are A1g + Eg + 3T2g, seen in Raman spectra alone; 4T1u, seen in infrared spectra alone; and 2A2u + 2Eu + T1g + 2T2u, seen in neither.", "Only a few kinds of bond are examined in naming a mode's motion, so it may also stretch others.", "The magnetic order has less symmetry than the atoms, and the modes are averaged over its domains, so any splitting that it causes is left out.", "The lines are at their harmonic, transverse frequencies. Stability away from Γ wasn't calculated. Intensities are areas, averaged over directions and for a mole of the formula as it's written. A relative one has the largest as 100, and is null where symmetry forbids the line. Only the main shares of the kinetic energy are given.", "The remaining notes are on the crystal's structure and ground state.", "The gap in r²SCAN+U may be too narrow, but a U on Mo or W can also open a gap in a crystal that is really a metal.", "r²SCAN+U can choose the wrong magnetic order, or give one to a crystal that really has none."], "caution": "Some of these results are doubtful; see the notes after them.", "values": {"infrared_active_lines": 4, "strongest_line_cm-1": 441, "its_intensity_km_per_mol": 3070, "total_intensity_km_per_mol": 4248, "highest_polar_longitudinal_frequency_cm-1": 625, "lines": [{"frequency_cm-1": 149, "symmetry": "T1u", "relative_intensity": 2, "raman_active": false, "kinetic_energy": "Mo 46%, Zn 43%"}, {"frequency_cm-1": 151, "symmetry": "T2u", "relative_intensity": null, "raman_active": false, "kinetic_energy": "Mo 87%"}, {"frequency_cm-1": 177, "symmetry": "T2g", "relative_intensity": null, "raman_active": true, "kinetic_energy": "Zn 96%"}, {"frequency_cm-1": 220, "symmetry": "Eu", "relative_intensity": null, "raman_active": false, "kinetic_energy": "Mo 96%"}, {"frequency_cm-1": 261, "symmetry": "T1u", "relative_intensity": 4, "raman_active": false, "kinetic_energy": "Mo 58%, Zn 36%"}, {"frequency_cm-1": 281, "symmetry": "A2u", "relative_intensity": null, "raman_active": false, "kinetic_energy": "Mo 92%"}, {"frequency_cm-1": 417, "symmetry": "Eu", "relative_intensity": null, "raman_active": false, "kinetic_energy": "O 96%"}, {"frequency_cm-1": 420, "symmetry": "T2u", "relative_intensity": null, "raman_active": false, "kinetic_energy": "O 87%"}, {"frequency_cm-1": 425, "symmetry": "T1g", "relative_intensity": null, "raman_active": false, "kinetic_energy": "O 100%"}, {"frequency_cm-1": 434, "symmetry": "Eg", "relative_intensity": null, "raman_active": true, "kinetic_energy": "O 100%"}, {"frequency_cm-1": 441, "symmetry": "T1u", "relative_intensity": 100, "raman_active": false, "kinetic_energy": "O 78%, Mo 22%"}, {"frequency_cm-1": 477, "symmetry": "T2g", "relative_intensity": null, "raman_active": true, "kinetic_energy": "O 97%"}, {"frequency_cm-1": 550, "symmetry": "T1u", "relative_intensity": 32, "raman_active": false, "kinetic_energy": "O 85%", "motion": "stretches Zn–O"}, {"frequency_cm-1": 552, "symmetry": "T2g", "relative_intensity": null, "raman_active": true, "kinetic_energy": "O 99%"}, {"frequency_cm-1": 591, "symmetry": "A2u", "relative_intensity": null, "raman_active": false, "kinetic_energy": "O 92%", "motion": "stretches Zn–O"}, {"frequency_cm-1": 624, "symmetry": "A1g", "relative_intensity": null, "raman_active": true, "kinetic_energy": "O 100%", "motion": "stretches Zn–O"}]}, "structure": {"origin_choice": 2, "cell": {"a": 8.763}, "sites": [["Zn", "8a", 0.125, 0.125, 0.125], ["Mo", "16d", 0.5, 0.5, 0.5], ["O", "32e", 0.2558, 0.2558, 0.2558]], "relaxed_in": "r²SCAN+U (U = 2.7 eV on Mo)", "starting_structure": "a calculated one from the Materials Project"}, "ground_state": {"method": "r²SCAN+U", "program": "dft", "energy_above_hull_meV_per_atom": 0, "magnetic_order": "antiferromagnetic"}, "notes_on_the_results": {"notes": ["The field's k-mesh was a little too coarse. So HSE06's response is corrected by half of the change that PBEsol+U shows from that mesh to a converged one, since HSE06's electronic permittivity changed by about that share in our tests. Uncorrected, the mean electronic permittivity is 5.51. In our tests HSE06's electronic permittivity was 5% below the measured one in MnO, and 7 to 25% below PBEsol+U's in four oxides.", "The Born charges, as means over directions and each element's atoms, are 2.38 for Zn, 3.11 for Mo and −2.15 for O. A line's dipole needn't follow from the mean Born charges, since their principal values run from 2.62 to 4.09 for Mo. A flat surface's strongest phonon polariton, at which the permittivity is −1, lies at 609 cm⁻¹, and most of its motion is that of lines of higher frequency than the one at 441 cm⁻¹.", "The remaining notes are on the crystal's structure and ground state.", "The crystal's relaxation began in space group R-3m with 14 atoms in the primitive cell, and ended within 0.03 Å of the higher symmetry of space group Fd-3m.", "In its magnetic order, a distortion strains the crystal by up to 0.9% and shifts atoms by up to 0.04 Å, which is averaged out in the structure that is given.", "A U works against bonds between atoms of Mo or W, and favours moments in their place. In this crystal, atoms of Mo or W have moments, and their polyhedra share edges or faces. Not all such neighbours really bond. But if these do, their moments, their couplings and the gap may be false, and a form with shorter bonds may be more stable. An oxide may also seem much more stable than it is: of 36 with such moments, the U lowered the energy above the hull in 28, and by over 100 meV per atom in 11."]}, "run_times": {"this_property": ["r²SCAN+U finite-difference Γ-point phonons with their ground state (28 atoms, 48 k-points, spin-polarised): 59 min on 16 vCPUs (AMD EPYC).", "r²SCAN+U single point with Berry-phase polarisation, 43 runs (28 atoms, 100 k-points, spin-polarised): 2.3 to 5.2 min each on 16 vCPUs (AMD EPYC), summing to 2.7 h.", "HSE06 single point (28 atoms, 18 k-points, spin-polarised): 67 s on 16 vCPUs (AMD EPYC).", "HSE06 DFPT permittivity and Born charges with their ground state (28 atoms, 18 k-points, spin-polarised): 19 min on 32 vCPUs (AMD EPYC).", "PBEsol+U single point (28 atoms, 36 k-points, spin-polarised): 20 s on 4 vCPUs (AMD EPYC).", "PBEsol+U single point (28 atoms, 120 k-points, spin-polarised): 29 s on 16 vCPUs (AMD EPYC).", "PBEsol+U single point with band energies, 2 runs (28 atoms, 120 k-points, spin-polarised): 33 s (bands at 20 k-points) and 71 s (bands at 85 k-points) on 16 vCPUs (AMD EPYC).", "PBEsol+U DFPT permittivity and Born charges with their ground state (28 atoms, 18 k-points, spin-polarised): 1.9 min on 16 vCPUs (AMD EPYC).", "PBEsol+U DFPT permittivity and Born charges with their ground state (28 atoms, 48 k-points, 288-point k-mesh for the field's response in a reduced basis, spin-polarised): 6.7 min on 32 vCPUs (AMD EPYC).", "Together these used 74 vCPU-hours."]}}